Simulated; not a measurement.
{"formula": "CaCuScTe2S", "space_group": "Cmcm", "property": "electric field gradients and quadrupole couplings", "method": {"name": "r²SCAN", "program": "dft", "known_error": "In our tests on 74 crystals, 83 quadrupole couplings of various elements lay typically 10% from the measured ones, and within 25% four times in five, though small ones can be far off."}, "notes": ["The gradients are for atoms at rest. Vzz is the tensor's principal value of largest size. A coupling is the size of eQVzz/h, for the isotope's tabulated quadrupole moment Q (Stone, IAEA, INDC(NDS)-0833, 2021).", "Spin–orbit coupling is left out, which can move the gradients at and beside Te. In our tests it moved some heavy elements' by next to nothing, and Bi's in Bi₂Se₃ by over half.", "The remaining notes are on the crystal's structure and ground state.", "r²SCAN puts Cu's and Ag's filled d levels too high, so such a compound's gap is typically 0.6 to 1.1 eV too narrow, and can close.", "With spin–orbit coupling a gap in r²SCAN is usually too narrow, so it needn't be nearer the real one than the gap without."], "values": {"sites": {"Ca": {"Vzz_1e21_V_per_m2": -0.26, "asymmetry": 0.03, "isotope": "43Ca", "quadrupole_coupling_size_MHz": 0.258, "highest_NQR_line_MHz": 0.055}, "Cu": {"Vzz_1e21_V_per_m2": -1.32, "asymmetry": 0.27, "Vzz_axis": "along a", "isotope": "63Cu", "quadrupole_coupling_size_MHz": 7.0, "highest_NQR_line_MHz": 3.54}, "Sc": {"Vzz_1e21_V_per_m2": -0.64, "asymmetry": 0.58, "isotope": "45Sc", "quadrupole_coupling_size_MHz": 3.39, "highest_NQR_line_MHz": 0.7}, "Te": {"Vzz_1e21_V_per_m2": 10.6, "asymmetry": 0.19}, "S": {"Vzz_1e21_V_per_m2": 3.96, "asymmetry": 0.25, "isotope": "33S", "quadrupole_coupling_size_MHz": 6.65, "highest_NQR_line_MHz": 3.36}}}, "structure": {"cell": {"a": 4.045, "b": 13.871, "c": 10.107}, "sites": [["Ca", "4c", 0, 0.2793, 0.25], ["Cu", "4c", 0, 0.5159, 0.25], ["Sc", "4a", 0, 0, 0], ["Te", "8f", 0, 0.3557, 0.5614], ["S", "4c", 0, 0.9307, 0.25]], "relaxed_in": "r²SCAN", "starting_structure": "a calculated one from the Open Quantum Materials Database"}, "ground_state": {"method": "r²SCAN", "program": "dft", "energy_above_hull_meV_per_atom": 70, "magnetic_order": "none"}, "notes_on_the_results": {"notes": ["By Löwdin's projections, Cu's d orbitals hold 9.80 electrons, and dxy + dx²−y² − (dxz + dyz)/2 − dz² is +0.01, with z along the axis of Vzz. These counts move charge from anions to cations, so they compare only between sites with like neighbours, and to about 0.03 electron. A positive imbalance makes Vzz more positive, but uneven p orbitals, which aren't counted, often outweigh it."]}, "run_times": {"this_property": ["r²SCAN single point with electric field gradients (12 atoms, 144 k-points): 21 s on 4 vCPUs (AMD EPYC).", "r²SCAN single point (12 atoms, 144 k-points): 31 s on 4 vCPUs (AMD EPYC).", "Together these used 3.5 vCPU-minutes."]}}